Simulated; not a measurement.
{"material": "rutile TiO₂ with 1 Ge for Ti in 8 formula units, stress-free", "wanted": "its energy against competing phases", "series": ["rutile TiO₂ with 1 M for Ti in 8 formula units, stress-free: M changes", "rutile TiO₂ with n times 1 Ge for Ti, in the lowest arrangement found, stress-free: the share changes", "rutile TiO₂ with n times 1 Ge for Ti, with its cations in a quasi-random order, stress-free: the share changes"], "method": "Plane-wave PAW DFT in VASP 6.6.1 (a patched build, r10), at 0 K and without spin, in a neutral periodic cell, Ti₇GeO₁₆. It has a cutoff of 600 eV, mostly the GW potentials, a correction for Pulay stress, and 16 k-points, moved a quarter of a step off Γ. The learned potential PET-MAD searched for distortions from 34 shaken starts, and PBEsol relaxed its lowest 2 minima and went on from the lowest. Each functional relaxed the atoms and the lattice itself, and went on downhill wherever a vibration at Γ was unstable, alone or with a strain, whose stiffness was taken from the learned potential. So only distortions with this cell's period were tried. Each other phase has its own search and relaxations, in a cell and on a k-mesh of its own. The α-PbO₂-type and brookite cells had no test of their vibrations in DFT. HSE06's energies are for the r²SCAN+rVV10 structures, as PBEsol's on a fine k-mesh plus the hybrid's change from it on a coarse one.", "definitions": "A formula unit is that of the undoped host, TiO₂, with its share of any added or missing atoms. Energies have no zero-point or thermal part, and no surfaces. A cell's framework is the bonds of the cations on Ti's sites, up to 1.3 times each one's mean length. The cell counts as its phase while it keeps most of the ideal framework's bonds, gains few others, and keeps roughly its shape, so it may be tilted, distorted, or rebuilt around a dopant. Coordinations are Hoppe's effective ones. Other compounds of these elements, which weren't tried, may lie lower.", "known_errors": ["Against measurements, where the first method is judged by marks that were set beforehand.", "The enthalpy from undoped rutile to anatase, brookite and α-PbO₂-type TiO₂, in r²SCAN+rVV10, PBEsol, the LDA and HSE06: 3 changes are off by 169%, 287%, 240% and 305% of their mean size (mark 50%); the sign is right in 0, 0, 0 and 0 of 3 (mark 100%). That misses.", "No energy of splitting has a check against measurements.", "Every method here puts undoped anatase, brookite and α-PbO₂-type TiO₂ below rutile, though all three are measured to lie above it.", "In four cases, finer k-meshes moved these energies by up to 1.5 meV per formula unit (6% of that difference), and HSE06's by up to 4 meV (1% of that one).", "A doped cell is one arrangement, and not an average over them. So the arrangement, and the cell's shape, can decide the sign of a change, and of a trend with the share.", "The learned potential slightly favours polar forms. Of the first 135 cells that were searched again from another seed, two ended lower, by 1 and 4 meV per formula unit. "], "a_formula_unit_could_split_into": {"rutile TiO₂": 0.875, "rutile GeO₂": 0.125}, "the anatase phase's energy over the rutile one's, in meV per formula unit": {"r²SCAN+rVV10": 19.4, "PBEsol": -41.1, "LDA": -12.0, "HSE06": -66.9, "methods_agree_on_the_sign": "no"}, "the α-PbO₂-type phase's energy over the rutile one's, in meV per formula unit": {"r²SCAN+rVV10": -26.7, "PBEsol": -23.4, "LDA": -31.9, "HSE06": -5.0, "methods_agree_on_the_sign": "yes"}, "the brookite phase's energy over the rutile one's, in meV per formula unit": {"r²SCAN+rVV10": -2.2, "PBEsol": -27.9, "LDA": -18.6, "HSE06": -25.8, "methods_agree_on_the_sign": "yes"}, "its energy over the compounds into which it could split, in meV per formula unit": {"r²SCAN+rVV10": 30.5, "PBEsol": 26.8, "LDA": 30.3, "HSE06": 30.7, "methods_agree_on_the_sign": "yes"}, "changes": {"from": "rutile TiO₂, stress-free", "the anatase phase's energy over the rutile one's, in meV per formula unit": {"r²SCAN+rVV10": 23.7, "PBEsol": 21.7, "LDA": 22.6, "HSE06": 24.4, "methods_agree_on_the_sign": "yes"}, "the α-PbO₂-type phase's energy over the rutile one's, in meV per formula unit": {"r²SCAN+rVV10": -0.1, "PBEsol": -1.0, "LDA": -3.4, "HSE06": 1.2, "methods_agree_on_the_sign": "too close to tell"}, "the brookite phase's energy over the rutile one's, in meV per formula unit": {"r²SCAN+rVV10": 13.5, "PBEsol": 13.4, "LDA": 12.8, "HSE06": 15.0, "methods_agree_on_the_sign": "yes"}}, "each_phase_in_r²SCAN+rVV10": {"rutile": {"space_group": "C2/m", "a_b_c_A": [4.564, 4.564, 2.945], "volume_per_formula_unit_A3": 30.67, "mean_bond_A_and_coordination": {"Ti": [1.95, 5.9], "Ge": [1.904, 6.0]}, "framework's_bonds": {"ideal": 48, "lost": 0, "new": 0}, "largest_shift_from_an_ideal_site_A": 0.1, "HSE06_gap_eV": 3.46}, "anatase": {"space_group": "P-42m", "a_b_c_A": [3.757, 3.757, 9.538], "volume_per_formula_unit_A3": 33.66, "mean_bond_A_and_coordination": {"Ti": [1.944, 6.0], "Ge": [1.894, 6.0]}, "framework's_bonds": {"ideal": 48, "lost": 0, "new": 0}, "largest_shift_from_an_ideal_site_A": 0.08, "HSE06_gap_eV": 3.62}, "α-PbO₂-type": {"space_group": "C2", "a_b_c_A": [4.514, 5.468, 4.871], "volume_per_formula_unit_A3": 30.06, "mean_bond_A_and_coordination": {"Ti": [1.941, 5.6], "Ge": [1.899, 5.9]}, "framework's_bonds": {"ideal": 48, "lost": 0, "new": 0}, "largest_shift_from_an_ideal_site_A": 0.08, "HSE06_gap_eV": 3.91}, "brookite": {"space_group": "P1", "a_b_c_A": [9.122, 5.412, 5.12], "volume_per_formula_unit_A3": 31.59, "mean_bond_A_and_coordination": {"Ti": [1.943, 5.8], "Ge": [1.894, 6.0]}, "framework's_bonds": {"ideal": 48, "lost": 0, "new": 0}, "largest_shift_from_an_ideal_site_A": 0.09, "HSE06_gap_eV": 3.97}, "rutile TiO₂": {"space_group": "P4_2/mnm", "a_b_c_A": [4.584, 4.584, 2.951], "volume_per_formula_unit_A3": 31.0, "mean_bond_A_and_coordination": {"Ti": [1.954, 6.0]}, "framework's_bonds": {"ideal": 48, "lost": 0, "new": 0}, "largest_shift_from_an_ideal_site_A": 0.0, "HSE06_gap_eV": 3.4}, "rutile GeO₂": {"space_group": "P4_2/mnm", "a_b_c_A": [4.404, 4.404, 2.875], "volume_per_formula_unit_A3": 27.87, "mean_bond_A_and_coordination": {"Ge": [1.887, 6.0]}, "framework's_bonds": {"ideal": 48, "lost": 0, "new": 0}, "largest_shift_from_an_ideal_site_A": 0.0, "HSE06_gap_eV": 3.77}}, "run_times": ["a search with the learned potential PET-MAD, 6 runs (24 atoms): 45 to 116 s each on 16 vCPUs (AMD EPYC).", "PBEsol relaxation in VASP, 15 runs (24 atoms): 52 to 577 s each on 16 vCPUs (AMD EPYC, Intel Xeon).", "PBEsol forces on displaced atoms in VASP, 14 runs (24 atoms): 512 to 1,264 s each on 16 vCPUs (AMD EPYC, Intel Xeon).", "r²SCAN+rVV10 relaxation in VASP, 9 runs (24 atoms): 376 to 2,184 s each on 16 vCPUs (AMD EPYC, Intel Xeon).", "PBEsol permittivity and Born charges by perturbation theory in VASP, 5 runs (24 atoms): 937 to 1,425 s each on 16 vCPUs (AMD EPYC).", "r²SCAN+rVV10 forces on displaced atoms in VASP, 9 runs (24 atoms): 444 to 1,144 s each on 16 vCPUs (AMD EPYC, Intel Xeon).", "r²SCAN+rVV10 forces on a crystal that slides across the grid in VASP, 4 runs (24 atoms): 154 to 386 s each on 16 vCPUs (AMD EPYC, Intel Xeon).", "r²SCAN+rVV10 relaxation under constant forces in VASP (24 atoms): 1,372 s on 16 vCPUs (AMD EPYC).", "r²SCAN+rVV10 levels on a fine mesh in VASP (24 atoms): 358 s on 16 vCPUs (Intel Xeon).", "PBEsol relaxation under constant forces in VASP, 2 runs (24 atoms): 198 to 1,361 s each on 16 vCPUs (AMD EPYC).", "PBEsol levels on a fine mesh in VASP, 7 runs (24 atoms): 126 to 392 s each on 16 vCPUs (AMD EPYC, Intel Xeon).", "LDA relaxation in VASP, 6 runs (24 atoms): 63 to 877 s each on 16 vCPUs (AMD EPYC, Intel Xeon).", "LDA forces on displaced atoms in VASP, 6 runs (24 atoms): 126 to 752 s each on 16 vCPUs (AMD EPYC, Intel Xeon).", "LDA permittivity and Born charges by perturbation theory in VASP (24 atoms): 1,251 s on 16 vCPUs (AMD EPYC).", "LDA relaxation under constant forces in VASP (24 atoms): 337 s on 16 vCPUs (AMD EPYC).", "LDA levels on a fine mesh in VASP (24 atoms): 344 s on 16 vCPUs (AMD EPYC).", "HSE06 single point in VASP, 6 runs (24 atoms): 470 to 993 s each on 32 vCPUs (AMD EPYC, Intel Xeon).", "dielectric-dependent hybrid single point in VASP (24 atoms): 593 s on 32 vCPUs (AMD EPYC)."]}